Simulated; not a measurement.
{"material": "amorphous SiO₂/largely crystalline HfO₂ with an oxide layer of 75% Ti and 25% C", "family": "dipole layers between amorphous silica and largely crystalline hafnia", "design": {"dopant": "Ti", "codopant": "C", "share": 25}, "added_cations_1e14_per_cm2": {"C": 1.81, "Ti": 5.44}, "method": "Learned potentials made this structure. NEP89 quenched the two films, and PET-MAD relaxed them, and then, with every mass set to 25 u, melted the middle of the stack at 5000 K, held it at 3200 K for 4.5 ps, cooled it to 1400 K in 9 ps and then to 100 K, and relaxed it. r²SCAN at 500 eV (PAW, Γ point, dipole correction) then relaxed it for up to 12 steps, towards 0.12 eV/Å. Atoms tagged 0 stayed where the potentials put them, and those tagged 2 moved as one body. The undoped stacks' and crystalline oxides' values were calculated beforehand in the DFT code, with the same PAW files. A threshold shift is the vacuum step of a blank, which is the same stack with a layer of HfO₂, less this stack's. In trials with C alone, no chain of bonds joined the silica to the hafnia in 12 of 16 cells. The shift of such a cell is that of two separate faces with the oxide between them, and not of a bonded gate stack. About half of the carbon was free CO₂.", "check_against_measurements": "This method missed its check: for six elements, differences between mean shifts were 0.32 V off, where 0.25 was allowed and predicting no change gives 0.44. That supports a large change's direction, and not its size. The other quantities are unchecked. No measured shift was compared for C. Measured with Ti alone, in other stacks: about +0.25 V for 1 nm of its oxide (Maeng et al., Applied Physics Letters 96, 082905, 2010).", "limits": "There is no silicon channel, gate metal or fixed charge, and the layer was put at the interface by hand. The potentials have no explicit long-range electrostatics. PET-MAD's energies favour large dipoles more than r²SCAN's do, so it probably exaggerates differences between layers. The slab's free faces can set its gap. The melt's height is fixed by an assumed volume for each oxide, which the added thickness mostly repeats.", "note": "This is one small glass. Its step scatters from glass to glass by 0.6 to 1.2 V, depending on the layer, so only the mean of many is a prediction. A state's shares are as the DFT code divides it among the atoms, and another division would give other shares.", "zero_of_the_shifts": "The blank only adds HfO₂ to HfO₂, which should shift nothing, yet its vacuum step lies 0.26 ± 0.05 V from that of the stack with no layer, for an unknown cause. So the zero of these shifts is unsure by about that much, and those from the blank were mostly more negative than the measured ones. This layer's mean shift is negative from the blank and positive from the stack with no layer, so the calculation doesn't show which way it moves a threshold.", "threshold_shift_of_all_cells_V": {"mean": -0.143, "standard_error": 0.059, "cells": 124, "mean_from_the_stack_with_no_layer": 0.131}, "r2SCAN": {"vacuum_step_hafnia_less_silica_eV": -1.446, "slab_gap_eV": 3.371, "highest_filled_state_shares": {"O": 0.95, "Si": 0.0, "Hf": 0.04, "C": 0.0, "Ti": 0.01}, "lowest_empty_state_shares": {"O": 0.23, "Si": 0.0, "Hf": 0.07, "C": 0.0, "Ti": 0.7}, "threshold_shift_V": 0.275, "largest_force_left_eV_per_angstrom": 0.109, "dopants": {"C": {"effective_coordination_number": 2.0, "oxygen_bond_angstrom": 1.159, "share_of_its_oxygens_on_Si": 0.0, "share_of_its_oxygens_on_Hf": 0.0}, "Ti": {"effective_coordination_number": 4.08, "oxygen_bond_angstrom": 1.863, "share_of_its_oxygens_on_Si": 0.1, "share_of_its_oxygens_on_Hf": 0.8}}, "Si_O_Si_bridges": 47, "oxygens_on_one_Si": 2, "O_O_bonds": 0}, "structure_from_the_learned_potentials": {"cell_angstrom": [10.5, 10.5, 29.0], "elements": "O O O O O Si Si O O O O O O O Si O O Si O O O Si Si Si Si O O Si O O O Si O Si O O O O O O O Si O O O Si O Si O O Si Si O O Si O Si O O Si Si O O O Si O Si O O Si O Si Hf Hf Hf Hf Hf O O O O Hf O O Hf O Hf Hf Hf O O O O Hf O Hf O O O O O O O O O O O O O O O Hf Hf O Hf O Hf O O O Hf O Hf O O O O Hf O Hf O Hf Hf Hf O O O O O O O O O Hf C Ti O O Ti O O O Ti C O Ti O O O O Ti O O O Ti O O O", "tags": "111011110011111000011110100010110000011011011000010000010010110001100001212121212122212122111222111222212211211212212212111122111111212212212211111111111111111111111111", "positions_angstrom": [[3.44, 9.418, 12.309], [2.525, 7.794, 10.489], [1.904, 4.718, 9.968], [6.349, 4.383, 5.609], [7.136, 8.849, 9.295], [3.453, 7.858, 11.877], [1.643, 4.402, 11.532], [4.931, 7.385, 11.405], [3.03, 7.819, 5.961], [0.044, 4.913, 8.339], [10.246, 0.235, 9.841], [8.079, 3.676, 11.85], [8.736, 9.452, 11.637], [5.944, 5.027, 11.237], [2.428, 10.487, 11.676], [4.617, 9.996, 6.13], [5.6, 1.878, 5.615], [1.66, 4.864, 8.396], [2.139, 3.711, 7.363], [2.945, 7.199, 13.248], [7.571, 7.152, 11.227], [6.57, 3.551, 11.268], [2.474, 8.918, 9.28], [7.954, 4.515, 5.873], [6.125, 6.53, 10.742], [3.749, 8.804, 8.31], [10.024, 2.492, 7.295], [2.183, 3.877, 5.742], [6.609, 2.895, 9.766], [4.959, 3.397, 7.688], [0.853, 10.319, 12.164], [9.393, 2.917, 11.284], [3.728, 3.622, 5.312], [8.817, 10.15, 6.009], [9.662, 0.844, 5.278], [1.021, 2.878, 5.147], [1.15, 9.013, 8.308], [5.488, 2.66, 12.106], [6.192, 6.498, 9.115], [2.187, 6.271, 7.8], [0.389, 3.321, 11.835], [3.971, 2.535, 11.509], [5.723, 0.973, 8.088], [9.596, 8.235, 9.602], [2.498, 10.342, 10.062], [6.803, 7.678, 8.16], [1.872, 5.429, 5.334], [10.202, 9.527, 8.792], [5.679, 7.827, 6.991], [3.078, 1.365, 12.109], [5.149, 3.364, 6.061], [10.038, 2.383, 5.667], [9.385, 9.998, 7.51], [8.171, 4.303, 7.488], [5.798, 0.552, 6.506], [4.114, 2.299, 9.898], [9.48, 3.697, 8.237], [8.848, 3.365, 5.127], [9.193, 1.424, 11.806], [4.233, 8.568, 6.796], [8.234, 8.425, 10.473], [9.342, 3.089, 9.698], [7.244, 10.468, 6.126], [8.555, 5.945, 5.356], [9.135, 7.288, 6.076], [3.095, 3.82, 11.896], [5.359, 2.363, 8.863], [8.223, 7.359, 7.435], [0.26, 7.228, 6.254], [1.817, 6.752, 6.289], [8.934, 8.699, 5.274], [9.916, 0.061, 11.422], [0.93, 1.366, 23.437], [5.216, 4.77, 19.859], [3.524, 3.116, 22.352], [10.186, 8.507, 19.68], [8.772, 6.616, 22.329], [6.951, 4.964, 18.15], [2.408, 4.865, 22.056], [6.377, 10.345, 19.506], [7.653, 4.867, 22.044], [1.032, 4.095, 17.094], [4.895, 3.12, 23.825], [7.337, 10.11, 23.862], [6.189, 1.365, 23.448], [8.942, 10.088, 20.205], [3.525, 6.618, 22.349], [7.767, 3.154, 18.368], [8.77, 10.116, 22.328], [2.081, 3.114, 23.873], [8.934, 1.3, 18.194], [0.986, 10.329, 19.684], [3.862, 3.182, 20.221], [6.189, 4.866, 23.445], [10.139, 3.116, 23.804], [0.934, 4.864, 23.439], [1.975, 10.249, 16.696], [2.853, 3.289, 16.778], [4.011, 8.329, 18.258], [4.934, 1.372, 21.867], [4.935, 8.366, 21.865], [7.338, 6.616, 23.86], [2.08, 6.616, 23.866], [3.869, 10.098, 20.245], [7.654, 8.366, 22.041], [10.181, 1.37, 21.847], [0.311, 2.258, 16.358], [8.965, 3.132, 20.195], [10.182, 8.37, 21.849], [4.769, 0.492, 15.705], [3.398, 4.859, 14.242], [6.191, 8.364, 23.444], [3.025, 1.312, 16.146], [7.337, 3.117, 23.862], [0.933, 8.367, 23.436], [9.254, 8.896, 17.961], [3.522, 10.119, 22.348], [4.893, 10.119, 23.82], [0.682, 4.443, 15.033], [2.079, 10.117, 23.869], [2.564, 9.853, 18.528], [3.538, 6.426, 20.257], [4.955, 1.504, 19.654], [1.218, 5.539, 12.564], [10.14, 6.617, 23.803], [4.894, 6.618, 23.825], [9.396, 6.63, 20.103], [5.37, 8.603, 19.757], [6.043, 6.686, 19.758], [2.792, 6.625, 18.406], [2.38, 5.881, 16.422], [10.2, 4.773, 19.724], [8.771, 3.117, 22.329], [10.269, 1.407, 19.738], [2.406, 1.368, 22.054], [10.182, 4.864, 21.851], [3.576, 1.105, 18.212], [2.409, 8.37, 22.056], [4.932, 4.871, 21.866], [6.071, 1.912, 17.872], [10.138, 10.122, 23.802], [7.653, 1.366, 22.05], [0.831, 2.898, 19.072], [4.251, 4.703, 16.004], [7.79, 5.797, 14.325], [0.535, 2.67, 14.465], [5.264, 3.078, 15.524], [2.032, 1.78, 14.43], [6.125, 1.597, 16.092], [6.711, 8.357, 17.994], [6.383, 3.11, 19.932], [0.71, 7.675, 15.004], [2.034, 5.92, 14.21], [0.109, 8.664, 15.07], [7.886, 2.73, 16.248], [6.185, 6.54, 17.688], [1.316, 5.336, 18.764], [5.619, 6.266, 16.038], [7.062, 4.952, 14.023], [10.003, 9.64, 15.121], [7.806, 9.913, 18.149], [9.503, 4.357, 17.888], [4.447, 5.361, 18.043], [1.41, 8.056, 18.724], [9.073, 1.412, 16.086], [9.48, 1.731, 14.342], [8.525, 6.642, 14.63], [7.625, 0.148, 16.364]]}, "structure_after_r2SCAN": {"cell_angstrom": [10.5, 10.5, 29.0], "elements": "O O O O O Si Si O O O O O O O Si O O Si O O O Si Si Si Si O O Si O O O Si O Si O O O O O O O Si O O O Si O Si O O Si Si O O Si O Si O O Si Si O O O Si O Si O O Si O Si Hf Hf Hf Hf Hf O O O O Hf O O Hf O Hf Hf Hf O O O O Hf O Hf O O O O O O O O O O O O O O O Hf Hf O Hf O Hf O O O Hf O Hf O O O O Hf O Hf O Hf Hf Hf O O O O O O O O O Hf C Ti O O Ti O O O Ti C O Ti O O O O Ti O O O Ti O O O", "tags": "111011110011111000011110100010110000011011011000010000010010110001100001212121212122212122111222111222212211211212212212111122111111212212212211111111111111111111111111", "positions_angstrom": [[3.636, 9.59, 12.121], [2.54, 7.893, 10.498], [1.967, 4.779, 9.959], [6.349, 4.383, 5.609], [7.129, 8.862, 9.285], [3.544, 8.002, 11.821], [1.708, 4.527, 11.535], [4.963, 7.385, 11.373], [3.03, 7.819, 5.961], [0.044, 4.913, 8.339], [10.244, 0.25, 9.825], [8.074, 3.609, 11.892], [8.731, 9.527, 11.61], [6.001, 5.02, 11.24], [2.46, 10.549, 11.588], [4.617, 9.996, 6.13], [5.6, 1.878, 5.615], [1.66, 4.864, 8.396], [2.139, 3.711, 7.363], [3.007, 7.498, 13.241], [7.594, 7.187, 11.228], [6.577, 3.525, 11.279], [2.475, 8.976, 9.261], [7.954, 4.515, 5.873], [6.168, 6.524, 10.744], [3.749, 8.804, 8.31], [10.024, 2.492, 7.295], [2.183, 3.877, 5.742], [6.609, 2.871, 9.777], [4.959, 3.397, 7.688], [0.921, 10.223, 12.105], [9.447, 2.97, 11.309], [3.728, 3.622, 5.312], [8.817, 10.15, 6.009], [9.662, 0.844, 5.278], [1.021, 2.878, 5.147], [1.15, 9.013, 8.308], [5.467, 2.659, 12.117], [6.228, 6.487, 9.116], [2.187, 6.271, 7.8], [0.396, 3.546, 11.798], [3.948, 2.591, 11.512], [5.723, 0.973, 8.088], [9.594, 8.247, 9.61], [2.495, 10.433, 9.972], [6.803, 7.678, 8.16], [1.872, 5.429, 5.334], [10.202, 9.527, 8.792], [5.679, 7.827, 6.991], [2.932, 1.485, 12.061], [5.149, 3.364, 6.061], [10.038, 2.383, 5.667], [9.385, 9.998, 7.51], [8.171, 4.303, 7.488], [5.798, 0.552, 6.506], [4.11, 2.331, 9.905], [9.48, 3.697, 8.237], [8.848, 3.365, 5.127], [9.41, 1.48, 11.885], [4.233, 8.568, 6.796], [8.232, 8.468, 10.471], [9.333, 3.099, 9.712], [7.244, 10.468, 6.126], [8.555, 5.945, 5.356], [9.135, 7.288, 6.076], [3.149, 3.92, 11.922], [5.357, 2.364, 8.868], [8.223, 7.359, 7.435], [0.26, 7.228, 6.254], [1.817, 6.752, 6.289], [8.934, 8.699, 5.274], [9.975, 0.074, 11.415], [1.27, 1.878, 23.558], [5.487, 5.289, 19.974], [3.864, 3.628, 22.473], [10.526, 9.028, 19.794], [9.112, 7.128, 22.45], [7.332, 5.481, 18.066], [2.748, 5.376, 22.177], [6.706, 10.784, 19.697], [7.993, 5.379, 22.165], [1.356, 4.558, 17.242], [5.235, 3.632, 23.946], [7.677, 10.622, 23.983], [6.529, 1.876, 23.569], [9.283, 10.601, 20.329], [3.865, 7.13, 22.47], [8.121, 3.666, 18.418], [9.11, 10.628, 22.449], [2.421, 3.625, 23.994], [9.279, 1.795, 18.296], [1.31, 10.836, 19.779], [4.195, 3.664, 20.346], [6.53, 5.378, 23.566], [10.479, 3.627, 23.925], [1.274, 5.375, 23.56], [2.369, 10.766, 16.798], [3.154, 3.747, 16.904], [4.321, 8.82, 18.362], [5.274, 1.884, 21.988], [5.275, 8.878, 21.986], [7.678, 7.128, 23.981], [2.42, 7.128, 23.986], [4.191, 10.593, 20.361], [7.994, 8.877, 22.162], [10.521, 1.881, 21.968], [0.64, 2.699, 16.485], [9.283, 3.645, 20.299], [10.522, 8.882, 21.97], [5.178, 0.907, 15.794], [3.642, 5.204, 14.313], [6.531, 8.875, 23.565], [3.458, 1.798, 16.247], [7.678, 3.629, 23.983], [1.273, 8.879, 23.557], [9.548, 9.373, 18.107], [3.863, 10.631, 22.469], [5.234, 10.631, 23.941], [0.955, 4.85, 15.157], [2.419, 10.628, 23.99], [2.902, 10.356, 18.639], [3.877, 6.949, 20.358], [5.312, 1.992, 19.769], [1.397, 5.68, 12.596], [10.48, 7.129, 23.924], [5.234, 7.129, 23.946], [9.733, 7.146, 20.233], [5.673, 9.054, 19.87], [6.396, 7.151, 19.831], [3.093, 7.119, 18.489], [2.675, 6.305, 16.559], [10.512, 5.302, 19.846], [9.111, 3.629, 22.45], [10.588, 1.915, 19.856], [2.746, 1.88, 22.175], [10.522, 5.376, 21.972], [3.979, 1.588, 18.316], [2.749, 8.882, 22.176], [5.272, 5.382, 21.987], [6.507, 2.259, 18.009], [10.478, 10.634, 23.923], [7.993, 1.877, 22.171], [1.158, 3.379, 19.168], [4.513, 5.177, 16.096], [7.905, 6.441, 14.349], [0.885, 3.048, 14.63], [5.543, 3.516, 15.78], [2.443, 2.258, 14.544], [6.498, 2.022, 16.216], [6.997, 8.856, 18.091], [6.699, 3.677, 19.942], [0.892, 7.914, 15.093], [2.21, 6.173, 14.215], [0.404, 8.962, 15.218], [8.243, 3.168, 16.3], [6.49, 7.022, 17.722], [1.663, 5.807, 18.927], [5.836, 6.768, 16.09], [7.266, 5.591, 13.889], [10.399, 9.992, 15.328], [8.097, 10.399, 18.292], [9.844, 4.862, 18.002], [4.769, 5.845, 18.136], [1.725, 8.558, 18.803], [9.415, 1.82, 16.198], [9.87, 2.047, 14.45], [8.564, 7.284, 14.808], [7.986, 0.574, 16.474]]}, "run_times": ["melt and quench of 2 cells with the learned potential PET-MAD, 64 runs (168 atoms): 2,254 to 6,858 s each on 4 vCPUs (AMD EPYC, Intel Xeon).", "r²SCAN relaxation, 124 runs (168 atoms): 97 to 1,110 s each on 16 vCPUs (AMD EPYC, Intel Xeon).", "HSE06 single point, 4 runs (168 atoms): 434 to 783 s each on 16 vCPUs (AMD EPYC, Intel Xeon)."]}